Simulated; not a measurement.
{"formula": "LaAu8Bi3", "space_group": "R3m", "property": "relaxed structure and formation energy", "method": {"name": "r²SCAN", "program": "our DFT code", "known_error": "On compounds other than oxides and halides in our tests, it missed measured formation enthalpies by 0.06 eV per atom and volumes by 1.6% on average. Its competing phases and elements may have used any of our builds. Put on one zero, their energies agreed within 0.13 meV per atom in nine of ten, but about one magnetic run in fifty ended in another state."}, "notes": ["A learned potential took the relaxation's first steps, and DFT finished it. No distortion of lower symmetry was looked for, except any that an order of spins or orbitals brings, so the crystal may be unstable against one.", "The values with spin–orbit coupling rest on a further run, with no atom moved. All the others leave it out. In our tests on six compounds, our DFT code and VASP differed by 0.01 eV per atom on average in the coupling's effect on the formation energy.", "The hull is built from a list of measured and predicted phases of these elements, in the same method. Most of those were relaxed by a learned potential and then loosely by DFT, which in a few left the potential's cell as it was.", "In our tests the cohesive energies of 22 transition metals missed by 0.4 eV per atom on average, and a compound carries its elements' errors in proportion.", "Without spin–orbit coupling, which lowers free atoms of Tl, Pb, Bi and Po, the cohesive energy is too high.", "The states at the Fermi level are averaged over about 0.1 eV.", "A label such as Au1 counts that element's sites, in the structure's order.", "The formation energy is relative to double hcp La, fcc Au and rhombohedral Bi.", "Our list of phases has no other structure of this formula, so none was compared."], "values": {"formation_energy_eV_per_atom": -0.236, "energy_above_hull_meV_per_atom": 51, "cohesive_energy_eV_per_atom": 3.42, "band_gap_eV": 0.0, "states_at_fermi_level_per_eV_per_atom": 0.23, "unenhanced_sommerfeld_coefficient_mJ_per_K2_per_mol_of_atoms": 0.55, "density_g_per_cm3": 14.81, "volume_Å3_per_atom": 21.88, "magnetic_order": "none", "formation_energy_with_spin_orbit_eV_per_atom": -0.221, "band_gap_with_spin_orbit_eV": 0.0, "states_at_fermi_level_with_spin_orbit_per_eV_per_atom": 0.3, "dimensions_of_bonding": 3, "is_polar": true, "nearest_neighbours_Å": {"Au–Au": 2.83, "Au–Bi": 3.26, "La–Au": 3.33}, "neighbours": {"La": "12 Au (3 at 3.33 and 9 at 3.34 Å) and 4 Bi (3 at 3.53 and 1 at 3.62 Å)", "Au1": "6 Au at 2.87 Å and 6 Bi at 3.32 Å [icosahedron]", "Au2": "6 Au (3 at 2.85 and 3 at 2.86 Å), 3 La at 3.33 Å and 3 Bi at 3.36 Å [icosahedron]", "Au3": "6 Au (2 at 2.83, 3 at 2.85 and 1 at 2.87 Å), 4 Bi (1 at 3.31, 2 at 3.41 and 1 at 3.47 Å) and 2 La at 3.34 Å [icosahedron]", "Au4": "6 Au (2 at 2.83, 3 at 2.86 and 1 at 2.87 Å), 5 Bi (2 at 3.26, 1 at 3.29 and 2 at 3.39 Å) and 1 La at 3.34 Å [icosahedron]", "Bi1": "12 Au (6 at 3.26, 3 at 3.36 and 3 at 3.47 Å), 1 Bi at 3.45 Å and 3 La at 3.53 Å", "Bi2": "12 Au (3 at 3.31, 3 at 3.32 and 6 at 3.39 Å) and 4 Bi (3 at 3.43 and 1 at 3.45 Å)", "Bi3": "12 Au (3 at 3.29, 3 at 3.32 and 6 at 3.41 Å), 3 Bi at 3.43 Å and 1 La at 3.62 Å"}, "lowest_mixture_of_other_formulas": [{"formula": "LaAu6", "space_group": "C2/c", "share_of_atoms": 0.583, "formation_energy_eV_per_atom": -0.484, "structure_is_by_analogy": true}, {"formula": "AuBi", "space_group": "P6_3/mmc", "share_of_atoms": 0.333, "formation_energy_eV_per_atom": -0.012, "structure_is_from": "Alexandria"}, {"formula": "Bi", "share_of_atoms": 0.083}], "energy_above_that_mixture_meV_per_atom": 51}, "structure": {"cell": {"a": 5.685, "c": 28.14}, "sites": [["La", "3a", 0, 0, 0], ["Au", "3a", 0, 0, 0.1875], ["Au", "3a", 0, 0, 0.687], ["Au", "9b", 0.1661, 0.8339, 0.2712], ["Au", "9b", 0.1674, 0.8326, 0.7702], ["Bi", "3a", 0, 0, 0.3799], ["Bi", "3a", 0, 0, 0.5025], ["Bi", "3a", 0, 0, 0.8712]], "relaxed_in": "r²SCAN", "before_relaxation": {"source": "a calculated one from the Alexandria database", "space_group": "R3m", "cell": {"a": 5.723, "c": 28.426}, "sites": [["La", "3a", 0, 0, 0], ["Au", "3a", 0, 0, 0.1876], ["Au", "3a", 0, 0, 0.6869], ["Au", "9b", 0.1662, 0.8338, 0.2711], ["Au", "9b", 0.1674, 0.8326, 0.7702], ["Bi", "3a", 0, 0, 0.379], ["Bi", "3a", 0, 0, 0.5016], ["Bi", "3a", 0, 0, 0.871]]}}, "notes_on_the_results": {"notes": ["The relaxed crystal is itself among the listed phases, one from Alexandria.", "No lower state came from starting with parallel or opposed spins."]}, "run_times": {"relaxation_and_ground_state": ["The learned potential PET-MAD, first guess at the structure, which DFT may not use (12 atoms): 16 s on 4 vCPUs (Intel Xeon).", "Our DFT code, r²SCAN single point, 12 runs: from 12 s (12 atoms, 200 k-points, light settings) to 4.5 min (24 atoms, 100 k-points, spin-polarised, light settings) on 4 vCPUs, summing to 13 min.", "Our DFT code, r²SCAN relaxation, 2 runs (12 atoms, 196 k-points): 23 s (3 steps) and 1.9 min (6 steps) on 4 vCPUs (Intel Xeon).", "Our DFT code, r²SCAN relaxation (12 atoms, 392 k-points, 5 steps): 15 s on 16 vCPUs (AMD EPYC).", "Our DFT code, r²SCAN single point with band energies (12 atoms, 196 k-points, bands at 98 k-points): 73 s on 4 vCPUs (Intel Xeon 6975P-C).", "Our DFT code, r²SCAN single point with density of states (12 atoms, 75 k-points, 600-point k-mesh for the density of states): 36 s on 4 vCPUs (Intel Xeon 6975P-C).", "Our DFT code, r²SCAN+SOC single point with density of states (12 atoms, 75 k-points, 600-point k-mesh for the density of states): 99 s on 4 vCPUs (AMD EPYC 9R45).", "Together these used 78 vCPU-minutes."]}}